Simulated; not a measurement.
{"formula": "NbSe2", "space_group": "R3m", "property": "relaxed structure and formation energy", "method": {"name": "r²SCAN+rVV10", "program": "dft", "known_error": "On layered crystals in our tests, it missed measured formation enthalpies by 0.08 eV per atom and volumes by 1.9% on average. Its competing phases and elements may have used any of our builds. Put on one zero, their energies agreed within 0.13 meV per atom in nine of ten, but about one magnetic run in fifty ended in another state."}, "notes": ["A learned potential took the relaxation's first steps, and DFT finished it. No distortion of lower symmetry was looked for, except any that an order of spins or orbitals brings, so the crystal may be unstable against one.", "The hull is built from a list of measured and predicted phases of these elements, in the same method. Most of those were relaxed by a learned potential and then loosely by DFT, which in a few left the potential's cell as it was.", "In our tests the cohesive energies of 22 transition metals missed by 0.4 eV per atom on average, and a compound carries its elements' errors in proportion.", "The states at the Fermi level are averaged over about 0.1 eV.", "A label such as Se1 counts that element's sites, in the structure's order.", "The formation energy is relative to bcc Nb and trigonal Se.", "r²SCAN+rVV10 can give a metal moments that are too large, or that the real one lacks, and can choose the wrong order."], "caution": "Some of these results are doubtful; see the notes after them.", "structure": {"cell": {"a": 3.473, "c": 19.38}, "sites": [["Nb", "3a", 0, 0, 0], ["Se", "3a", 0, 0, 0.2474], ["Se", "3a", 0, 0, 0.4196]], "relaxed_in": "r²SCAN+rVV10", "before_relaxation": {"source": "a measured one from the Crystallography Open Database", "space_group": "R3m", "cell": {"a": 3.45, "c": 18.88}, "sites": [["Nb", "3a", 0, 0, 0], ["Se", "3a", 0, 0, 0.243], ["Se", "3a", 0, 0, 0.4213]]}}, "values": {"formation_energy_eV_per_atom": -1.008, "energy_above_hull_meV_per_atom": 0, "cohesive_energy_eV_per_atom": 5.07, "band_gap_eV": 0.0, "states_at_fermi_level_per_eV_per_atom": 0.36, "unenhanced_sommerfeld_coefficient_mJ_per_K2_per_mol_of_atoms": 0.86, "density_g_per_cm3": 6.17, "volume_Å3_per_atom": 22.49, "magnetic_order": "ferromagnetic", "kind_of_order_is_decided_in_this_method": false, "net_moment_μB_per_formula_unit": 0.89, "dimensions_of_bonding": 2, "is_polar": true, "nearest_neighbours_Å": {"Nb–Se": 2.61}, "neighbours": {"Nb": "6 Se at 2.61 Å and 6 Nb at 3.47 Å [NbSe₆ trigonal prism]", "Se1": "3 Nb at 2.61 Å", "Se2": "3 Nb at 2.61 Å"}, "lowest_mixture_of_other_formulas": [{"formula": "Nb7Se12", "space_group": "C2/m", "share_of_atoms": 0.704, "formation_energy_eV_per_atom": -1.029, "structure_is_by_analogy": true}, {"formula": "NbSe3", "space_group": "P2_1/m", "share_of_atoms": 0.296, "formation_energy_eV_per_atom": -0.801, "structure_is_from": "the Materials Project"}], "energy_above_that_mixture_meV_per_atom": -47}, "measured": ["Measured at an unlisted temperature: a = 3.450 Å and c = 18.880 Å (Brown and Beerntsen, Acta Crystallographica 18, 31, 1965; COD 2310533). The relaxed volume is 4.0% larger. In the measured cell, the relaxed fractional coordinates put every atom within 0.07 Å of its measured place.", "Measured on NbSe2 (P63/mmc): Sommerfeld coefficient 6.83 mJ/(K²·mol of atoms).", "Measured on NbSe2 (2H, P63/mmc): Sommerfeld coefficient 6.17 mJ/(K²·mol of atoms).", "Measured on NbSe2 (P63/mmc): band gap 0 eV (a metal, no gap).", "Measured on NbSe2 (trigonal prismatic polymorph): band gap 0 eV (a metal, no gap).", "Measured on NbSe2 (P63/mmc): density 6.25 g/cm³.", "Measured on NbSe2 (2H, P63/mmc): density 6.3 g/cm³.", "Measured: volume 21.62 Å³/atom (diffraction)."], "notes_on_the_results": {"notes": ["Through its 6 Se, Nb shares edges with 6 Nb.", "The strongest bonds, judged by their lengths, form layers, and the shortest contact between those is Se–Se at 3.71 Å.", "Another structure of this formula, a measured one (COD 1539310) in space group P6_3/mmc, lies 1 meV per atom below the crystal, which counts as a tie, and has nearly the same volume.", "The relaxed crystal is itself among the listed phases, one from the Materials Project, and the Materials Project or the COD lists a sample in its space group.", "The magnetic order is undecided, since the lowest states are too close to rank with confidence.", "The gap depends on the order: in r²SCAN+rVV10 and on the same k-points, another state, with opposed spins and no net moment, has a gap of 0.26 eV."]}, "run_times": {"relaxation_and_ground_state": ["r²SCAN+rVV10 single point, 7 runs: from 6 s (3 atoms, 722 k-points, light settings) to 13 s (3 atoms, 1,600 k-points, spin-polarised, light settings) on 4 vCPUs (AMD EPYC), summing to 68 s.", "r²SCAN+rVV10 single point, 6 runs (spin-polarised, light settings): from 10 s (6 atoms, 392 k-points) to 22 s (12 atoms, 400 k-points) on 16 vCPUs (AMD EPYC), summing to 96 s.", "r²SCAN+rVV10 relaxation (3 atoms, 578 k-points, spin-polarised, 7 steps): 20 s on 4 vCPUs (AMD EPYC).", "r²SCAN+rVV10 relaxation, 4 runs (spin-polarised): from 18 s (3 atoms, 3,200 k-points, 4 steps) to 64 s (12 atoms, 800 k-points, 2 steps) on 16 vCPUs (AMD EPYC), summing to 2.2 min.", "r²SCAN+rVV10 single point with band energies, 3 runs (3 atoms, 3,200 k-points, spin-polarised): from 10 s (bands at 11 k-points) to 15 s (bands at 319 k-points) on 16 vCPUs (AMD EPYC), summing to 37 s.", "Together these used 77 vCPU-minutes."]}}